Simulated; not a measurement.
{"formula": "BaCu3InS4", "space_group": "Ama2", "property": "elastic stiffness", "method": {"name": "r²SCAN, from the stresses under small strains with the atoms relaxed, at 0 K", "program": "dft", "known_error": "In our tests of r²SCAN on semiconductors and insulators without moments, the bulk modulus was typically 6% from the measured one (167 crystals), and the shear modulus 4%, mostly too high (57)."}, "notes": ["The remaining notes are on the crystal's structure and ground state.", "r²SCAN puts Cu's and Ag's filled d levels too high, so such a compound's gap is typically 0.6 to 1.1 eV too narrow, and can close."], "caution": "Some of these results are doubtful; see the notes after them.", "structure": {"cell": {"a": 10.557, "b": 10.763, "c": 6.684}, "sites": [["Ba", "4a", 0, 0, 0], ["Cu", "4b", 0.25, 0.1126, 0.2976], ["Cu", "8c", 0.1234, 0.2136, 0.5879], ["In", "4b", 0.25, 0.3653, 0.0888], ["S", "4b", 0.25, 0.0754, 0.7508], ["S", "4b", 0.25, 0.4056, 0.7296], ["S", "8c", 0.0738, 0.248, 0.2547]], "relaxed_in": "r²SCAN", "starting_structure": "a calculated one from the Open Quantum Materials Database"}, "values": {"bulk_modulus_GPa": null, "shear_modulus_GPa": null, "young_modulus_GPa": null, "poisson_ratio": null, "elastically_stable": null, "elastic_constants_GPa": null, "density_g_per_cm3": 4.99}, "ground_state": {"method": "r²SCAN", "program": "dft", "energy_above_hull_meV_per_atom": 12, "magnetic_order": "none"}, "notes_on_the_results": {"notes": ["A strain of about 1% moves atoms by up to 0.16 Å, too far for the stresses to be taken as linear in it, so there are no reliable elastic constants. The crystal is very soft along that motion, or unstable. Atoms of the site Cu2, counting that element's sites in the structure's order, move furthest, one of them roughly along [1−1−1], under the strain ε₃ = +1%, ε₆ = −1.5% (x along a and y in the plane of a and b).", "A linear fit to the stresses all the same gives, in GPa, C₁₁ = 100, C₁₂ = 44.8, C₁₃ = 44.7, C₂₂ = 98.2, C₂₃ = 27.4, C₃₃ = 91.0, C₄₄ = 25.2, C₅₅ = 25.4, C₆₆ = 8.5 (atoms relaxed under strains of about 1%, x along a and y in the plane of a and b). Hill's mean of those gives a bulk modulus of 57.7 GPa and a shear modulus of 20.9 GPa. These numbers may be far off, and don't count as results."]}, "run_times": {"this_property": ["r²SCAN relaxation in a fixed cell for the elastic constants, 6 runs (18 atoms, 48 k-points): from 30 s (4 steps) to 42 s (7 steps) on 16 vCPUs (AMD EPYC), summing to 3.4 min."]}}